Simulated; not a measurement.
{"formula": "BiScTe3", "space_group": "R3m", "property": "spin–orbit splittings at the band edges", "method": {"name": "r²SCAN with spin–orbit coupling", "program": "dft", "known_error": "In our tests on 11 semiconductors with no atom heavier than tellurium, r²SCAN's split-off energies were typically 5% under the measured ones (in Carrier and Wei, arXiv:cond-mat/0403409), while its gaps are usually too narrow, and its spin splittings have had only one test against measurement (Sakano et al., arXiv:1205.3005)."}, "notes": ["The bands, and so the gap, were made self-consistent with spin–orbit coupling, with no atom moved.", "The remaining notes are on the crystal's structure and ground state.", "Without spin–orbit coupling, the gap in r²SCAN+rVV10 of a compound of Pb, Bi or Po can be far wider than the real one, as it is in PbTe and Bi₂Te₃.", "With spin–orbit coupling a gap in r²SCAN+rVV10 is usually too narrow, so it needn't be nearer the real one than the gap without."], "values": {"r²SCAN_gap_without_the_coupling_eV": 1.02, "r²SCAN_gap_with_the_coupling_eV": 0.0}, "structure": {"cell": {"a": 4.248, "c": 30.96}, "sites": [["Bi", "3a", 0, 0, 0], ["Sc", "3a", 0, 0, 0.2038], ["Te", "3a", 0, 0, 0.3895], ["Te", "3a", 0, 0, 0.5946], ["Te", "3a", 0, 0, 0.8221]], "relaxed_in": "r²SCAN+rVV10", "starting_structure": "a calculated one, made by putting other elements into a structure from the Materials Project or the Crystallography Open Database and relaxing it with the learned potential PET-OMat"}, "ground_state": {"method": "r²SCAN+rVV10", "program": "dft", "energy_above_hull_meV_per_atom": 23, "magnetic_order": "none"}, "notes_on_the_results": {"notes": ["With the coupling any gap is under 0.05 eV in this functional, so there are no band edges to tell of."]}, "run_times": {"this_property": ["r²SCAN single point, 2 runs (5 atoms): 3 s (64 k-points) and 9 s (338 k-points) on 4 vCPUs (AMD EPYC).", "r²SCAN single point with band energies, 4 runs (5 atoms, 64 k-points): from 6 s to 12 s (both of those: bands at 19 k-points) on 4 vCPUs, summing to 38 s.", "r²SCAN+SOC single point with band energies (5 atoms, 64 k-points, with a search for the band edges): 56 s on 16 vCPUs (AMD EPYC).", "Together these used 18 vCPU-minutes."]}}